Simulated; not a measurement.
{"formula": "ZrCrZn11", "space_group": "C2/m", "property": "magnetic ground state among collinear orders", "method": {"name": "r²SCAN", "program": "dft", "known_error": "On metals of V to Ni other than oxides and halides in our tests, it told rightly whether a magnet has a net moment or is an antiferromagnet in 82 of 96, made strong magnets' net moments 14% too large on average, and gave moments to 13 of 22 that have no magnetic order. Its competing phases and elements may have used any of our builds. Put on one zero, their energies agreed within 0.13 meV per atom in nine of ten, but about one magnetic run in fifty ended in another state."}, "notes": ["The moments are spins alone, and a site's is that within a sphere whose radius is about 0.4 of its atom's shortest bond.", "r²SCAN puts the magnetic metals Cr, Fe and Co too low in energy beside many of their compounds, so one that has been made can seem unstable, most of all where that element is among its competing phases.", "Plain r²SCAN's moments in the antiferromagnetic metals that we tested were about right where the measured ones are large, but 1 to 2 μB too high where those are about 2 μB or less. Plain r²SCAN also gives moments, small or large, to many metals that have no magnetic order."], "caution": "Some of these results are doubtful; see the notes after them.", "structure": {"cell": {"a": 5.147, "b": 12.188, "c": 6.623, "beta": 112.05}, "sites": [["Zr", "2a", 0, 0, 0], ["Cr", "2c", 0, 0, 0.5], ["Zn", "2d", 0, 0.5, 0.5], ["Zn", "4e", 0.25, 0.25, 0], ["Zn", "8j", 0.1052, 0.3933, 0.2119], ["Zn", "8j", 0.1669, 0.1751, 0.3493]], "relaxed_in": "r²SCAN", "starting_structure": "a calculated one from the Alexandria database"}, "values": {"magnetic_order": "antiferromagnetic", "kind_of_order_is_decided_in_this_method": true, "net_moment_μB_per_formula_unit": 0.0, "site_moments_μB": {"Cr": [3.25, -3.25]}, "list_of_orders": [{"order": "the ground state's order (spins opposed in all of the Cr–Cr pairs at 5.18 Å, half at 6.60 Å and all at 6.62 Å)", "energy_meV_per_magnetic_atom": -134}, {"order": "spins opposed in all of the Cr–Cr pairs at 5.18 Å, half at 6.60 Å and none at 6.62 Å", "energy_meV_per_magnetic_atom": -103}, {"order": "spins opposed in none of the Cr–Cr pairs at 5.18 Å, all at 6.60 Å and all at 6.62 Å", "energy_meV_per_magnetic_atom": -52}, {"order": "spins opposed in none of the Cr–Cr pairs at 5.18 Å, none at 6.60 Å and all at 6.62 Å", "energy_meV_per_magnetic_atom": -37}, {"order": "parallel spins", "energy_meV_per_magnetic_atom": 0}]}, "ground_state": {"method": "r²SCAN", "program": "dft", "energy_above_hull_meV_per_atom": 57}, "notes_on_the_results": {"notes": ["By their coarse meshes of k-points, the list's energies can be several meV off.", "Spins are opposed in all of the Cr–Cr pairs at 5.15 Å and in 2/3 at 6.62 Å. The spins form alternating (1 1 −1) layers, 4.4 Å apart.", "This is the lowest state found from six collinear starts. The list's distances and energies, per Cr, are from rougher runs with fewer k-points, on the structure relaxed from parallel spins. With the two compared states relaxed and with the full k-points, this state lies 136 meV per Cr below parallel spins. The list leaves out further states, from −20 up."]}}